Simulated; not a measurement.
{"formula": "Sr2HfRuO6", "space_group": "Fm-3m", "property": "magnetic ground state among collinear orders", "method": {"name": "r²SCAN", "program": "dft", "known_error": "On oxides and halides that come out as metals without a U in our tests, it told rightly whether a magnet has a net moment or is an antiferromagnet in 25 of 44, and gave moments to 32 of 38 that have no magnetic order. Its competing phases and elements may have used any of our builds. Put on one zero, their energies agreed within 0.13 meV per atom in nine of ten, but about one magnetic run in fifty ended in another state."}, "notes": ["The moments are spins alone, and a site's is that within a sphere whose radius is about 0.4 of its atom's shortest bond. That holds only a third to three quarters of a 4d or 5d ion's spin.", "The values with spin–orbit coupling rest on a further run, with no atom moved and the spins started along c. All the others leave it out.", "Without a U, r²SCAN can turn an insulating oxide or halide with moments into a metal.", "The magnetic orders were compared without spin–orbit coupling, which is strong on Ru, and can change which is lowest.", "r²SCAN can give a metal moments that are too large, or that the real one lacks, and can choose the wrong order."], "caution": "Some of these results are doubtful; see the notes after them.", "values": {"magnetic_order": "ferromagnetic", "kind_of_order_is_decided_in_this_method": true, "net_moment_μB_per_formula_unit": 2.0, "magnetisation_T": 0.18, "site_moments_μB": {"Ru": 1.13, "O": 0.08}, "spin_polarisation_at_fermi_level_percent": -100, "whole_band_gap_of_the_insulating_spin_eV": 2.94, "with_spin_orbit": {"sizes_of_spin_moments_μB": {"Ru": 1.12}, "net_spin_moment_μB_per_formula_unit": 1.99}, "without_it_on_the_same_k_points": {"sizes_of_spin_moments_μB": {"Ru": 1.13}, "net_spin_moment_μB_per_formula_unit": 2.0}, "list_of_orders": [{"order": "parallel spins", "energy_meV_per_magnetic_atom": 0}, {"order": "spins opposed in 1/4 of the Ru–Ru pairs at 5.68 Å", "energy_meV_per_magnetic_atom": 32}, {"order": "spins opposed in half of the Ru–Ru pairs at 5.68 Å", "energy_meV_per_magnetic_atom": 68}, {"order": "spins opposed in 2/3 of the Ru–Ru pairs at 5.68 Å", "energy_meV_per_magnetic_atom": 122}]}, "structure": {"cell": {"a": 8.035}, "sites": [["Sr", "8c", 0.25, 0.25, 0.25], ["Hf", "4a", 0, 0, 0], ["Ru", "4b", 0.5, 0.5, 0.5], ["O", "24e", 0.2546, 0, 0]], "relaxed_in": "r²SCAN", "starting_structure": "a calculated one from the Alexandria database"}, "ground_state": {"method": "r²SCAN", "program": "dft", "energy_above_hull_meV_per_atom": 16}, "notes_on_the_results": {"notes": ["By their coarse meshes of k-points, the list's energies can be several meV off.", "The polarisation is averaged over about 0.1 eV, and is negative since it favours the minority spin.", "This is the lowest state found from nine collinear starts. The list's distances and energies, per Ru, are from rougher runs with fewer k-points, on the structure relaxed from parallel spins. With the two compared states relaxed and with the full k-points, the best other state of short period (spins opposed in half of the pairs at 5.68 Å) lies 60 meV per Ru higher. An order that turns over less often, as with two layers up and two down, or unevenly, as with one spin in four, lies closer to parallel spins, at +31 meV per Ru with the full k-points, but isn't counted as the best other state. The list leaves out the state without moments, which lies at +428.", "The Ru ions lie on a symmetry axis and, by a rough count from the net moment, may have their d level partly filled. Uniform strains that split it led to no clearly lower state, but no run started from a Jahn–Teller distortion that alternates from ion to ion. So r²SCAN could have missed a gap that needs such a distortion, or an order of the orbitals or charges.", "It is a half-metal, with its gap in the majority spin."]}}